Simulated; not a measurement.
{"formula": "Ce3(BO3)2Cl3", "space_group": "P6_3/m", "property": "orbital make-up of the electronic states", "method": {"name": "r²SCAN+U (U = 1 eV on Ce), with Löwdin's projections of the states", "program": "dft", "known_error": "We haven't tested it with a U on an f shell, and without a U another choice of orbitals often changes a share by 10 to 60% of itself, and typically moves a centre by 0.1 eV, or by 0.3 for an early metal's d and 0.7 for a metal's p."}, "notes": ["The DFT code projects the states on free atoms' orbitals, made orthogonal by Löwdin's method, and our own script averages over energy, so counts and shares are approximate.", "A shell's centre is the mean energy of the middle 80% of its filled states, over all its element's atoms, and its marks are the means around their 10% and 90% points. Its count includes its share of the bonds, so a formally empty shell has one too.", "What a shell has below the lowest energy that is counted, as in the 2s bands of N, O and F, is left out, so its count can be short.", "Energies are from the valence-band top, and states are counted down to −12 eV. A shell may have gaps between its marks, so its centre is a mean and needn't be a level. Weight in a distant band can pull a mark far out, and the centre too.", "The U lowers the filled states of the shell that it acts on and raises the empty ones, so these figures depend on its size.", "The shares of the highest filled and the lowest empty state are means over any states that are degenerate with them. Those within 0.3 eV can differ, since a flatter band nearby can outweigh that state.", "The rest of the states lies in shells that aren't named, such as most elements' outer s, or in no orbital, as between the atoms. Most metals' empty p shells aren't projected on, so their neighbours' counts and shares take in part of that weight.", "The d shell of Ce is wide enough to take in part of the neighbours' states, so its weight in the filled states can be too high.", "These states are calculated without spin–orbit coupling, which would split Ce 4f.", "The remaining notes are on the crystal's structure and ground state.", "In our tests on UO₂, CeO₂ and CeF₃, the gap in r²SCAN+U was about 1 to 3 eV too narrow (against the measured gaps in Chen and Kaltsoyannis, J. Phys. Chem. C 126, 11426, 2022; Lukens et al., Chemical Science, 2023; and Itoh et al., Journal of Luminescence, 2009).", "r²SCAN+U can choose the wrong magnetic order, or give one to a crystal that really has none."], "caution": "The crystal's structure or ground state is in some doubt; see the notes after the results.", "values": {"filled_shells": {"Ce 5d": {"electrons_per_atom": 1.1, "centre_eV": -4.65, "lower_mark_eV": -7.0, "upper_mark_eV": -3.0}, "Ce 4f": {"electrons_per_atom": 1.2, "centre_eV": -0.26, "lower_mark_eV": -3.1, "upper_mark_eV": 0.0}, "B 2p": {"electrons_per_atom": 1.0, "centre_eV": -6.23, "lower_mark_eV": -6.9, "upper_mark_eV": -4.5}, "O 2p": {"electrons_per_atom": 4.8, "centre_eV": -4.45, "lower_mark_eV": -7.1, "upper_mark_eV": -2.5}, "Cl 3p": {"electrons_per_atom": 5.4, "centre_eV": -3.54, "lower_mark_eV": -4.7, "upper_mark_eV": -2.5}}, "shares_within_0.3_eV_of_the_valence_band_top_percent": {"Ce 4f": 98, "O 2p": 1, "Cl 3p": 1, "Ce 5d": 1}, "shares_within_0.3_eV_of_the_conduction_band_bottom_percent": {"Ce 4f": 97, "Ce 5d": 1, "O 2p": 1}, "shares_of_the_highest_filled_state_percent": {"Ce 4f": 97, "O 2p": 1, "Cl 3p": 1, "Ce 5d": 1}, "shares_of_the_lowest_empty_state_percent": {"Ce 4f": 97, "Ce 5d": 2, "B 2p": 1, "O 2p": 1, "the rest": 1}, "other_spins_edge_below_the_valence_band_top_eV": 2.16, "other_spins_edge_above_the_conduction_band_bottom_eV": 0.81, "top_and_bottom_have_opposite_spins": false}, "structure": {"cell": {"a": 9.243, "c": 5.812}, "sites": [["Ce", "6h", 0.0494, 0.3871, 0.25], ["B", "4f", "1/3", "2/3", 0.5142], ["O", "12i", 0.1707, 0.6314, 0.0007], ["Cl", "6h", 0.2411, 0.2045, 0.25]], "relaxed_in": "r²SCAN+U (U = 1 eV on Ce)", "starting_structure": "a measured one from the Crystallography Open Database"}, "ground_state": {"method": "r²SCAN+U", "program": "dft", "energy_above_hull_meV_per_atom": 8, "magnetic_order": "ferromagnetic", "kind_of_order_is_decided_in_this_method": false}, "notes_on_the_results": {"notes": ["The remaining notes are on the crystal's structure and ground state.", "The magnetic order is undecided, since the lowest states are too close to rank with confidence.", "The electrons with a U may settle in several states, and this is the lowest that a search found in this cell."]}, "run_times": {"this_property": ["r²SCAN+U single point with density of states (28 atoms, 45 k-points, 490-point k-mesh for the density of states, spin-polarised): 2.2 min on 16 vCPUs (AMD EPYC)."]}}